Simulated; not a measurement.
{"formula": "K2NiO2", "space_group": "I4/mmm", "property": "dielectric response", "method": {"name": "r²SCAN+U (U = 2.4 eV on Ni) finite displacements for the vibrations and the Born charges, by forces and Berry phases, and HSE06 perturbation theory for the electronic permittivity, at 0 K, in its magnetic order and averaged over that order's domains", "program": "dft", "known_error": "In our tests of this method on magnetic insulators in which HSE06 gave a value, most of them with a U, the electronic permittivity was typically 5% from the measured one (12 crystals, whose mean errors reached 10%), and the static one typically 7% (15, many measured at room temperature, whose mean errors reached 21%)."}, "notes": ["Perturbation theory here doesn't take r²SCAN with spin, so the electronic permittivity is HSE06's, on the same structure.", "The indices and the reflectance, at normal incidence, hold well below the gap and above the vibrations, and the polarisability is by Clausius and Mossotti's relation. A single permittivity is a mean over directions, and the single index and the reflectance follow from the mean electronic permittivity. The principal indices are listed lowest first, and the birefringence is their spread.", "Tensors have x along a and y in the plane of a and b, and a Born tensor is that of the atom at its site's listed position, with a row for each direction of the field.", "The listed frequencies are harmonic, at Γ and transverse, with each degenerate set given once. Stability away from Γ wasn't calculated.", "The remaining notes are on the crystal's structure and ground state.", "In our tests on oxides, the gap in r²SCAN with a U missed measured ones by 0.5 eV on average, and was about as often too wide as too narrow.", "r²SCAN+U can choose the wrong magnetic order, or give one to a crystal that really has none."], "caution": "The crystal's structure or ground state is in some doubt; see the notes after the results.", "values": {"static_permittivity": 6.02, "electronic_permittivity": 2.78, "ionic_permittivity": 3.23, "refractive_index": 1.67, "principal_refractive_indices": [1.606, 1.606, 1.784], "birefringence": 0.179, "reflectance_below_the_gap": 0.063, "electronic_polarisability_Å3_per_formula_unit": 8.75, "static_permittivity_tensor": [[5.7, 0, 0], [0, 5.7, 0], [0, 0, 6.64]], "electronic_permittivity_tensor": [[2.58, 0, 0], [0, 2.58, 0], [0, 0, 3.18]], "born_charges_e": [{"site": "K", "mean": 1.19, "tensor": [[1.17, 0, 0], [0, 1.17, 0], [0, 0, 1.23]]}, {"site": "Ni", "mean": 0.61, "tensor": [[-0.21, 0, 0], [0, -0.21, 0], [0, 0, 2.25]]}, {"site": "O", "mean": -1.49, "tensor": [[-1.06, 0, 0], [0, -1.06, 0], [0, 0, -2.35]]}], "infrared_active_frequencies_cm-1": [143, 156, 235, 832], "permittivity_that_each_adds": [1.27, 0.98, 0.81, 0.17], "other_optical_frequencies_cm-1": [87, 154, 178, 738], "highest_polar_longitudinal_frequency_cm-1": 898}, "structure": {"cell": {"a": 3.913, "c": 12.846}, "sites": [["K", "4e", 0, 0, 0.3431], ["Ni", "2a", 0, 0, 0], ["O", "4e", 0, 0, 0.1321]], "relaxed_in": "r²SCAN+U (U = 2.4 eV on Ni)", "starting_structure": "a measured one from the Crystallography Open Database"}, "ground_state": {"method": "r²SCAN+U", "program": "dft", "energy_above_hull_meV_per_atom": 0, "magnetic_order": "antiferromagnetic"}, "notes_on_the_results": {"notes": ["Of the 3.23 that the ions add to the mean permittivity, 1.27 comes from the vibration at 143 cm⁻¹ (kinetic energy 50% K and 46% Ni), 0.98 from that at 156 cm⁻¹ (54% K, 30% Ni and 16% O) and 0.81 from that at 235 cm⁻¹ (77% O and 20% Ni). The polar vibrations' mean frequency, weighted by what each adds and taken over inverse squares, is 166 cm⁻¹.", "The lowest optical vibration's kinetic energy is 66% K and 34% O, and the highest one's 65% O and 35% Ni.", "The structure's symmetry forbids piezoelectricity.", "For comparison, the crystal was relaxed again and calculated wholly in PBEsol, with a U of 6.2 eV on Ni. Its volume there is 1.2% smaller. Its gap on the k-mesh is then 2.55 eV. That gives a mean electronic permittivity of 2.99 and a static one of 6.63, with the lowest vibration at 88 cm⁻¹. That relaxation, and any run in PBEsol with phonons or Berry phases, count in this record's times, but not in its values.", "The remaining notes are on the crystal's structure and ground state.", "The lowest calculated mixture of competing phases rests on the fitted energy of Ni, with which that metal's compounds are usually off by 0.1 eV for each of its atoms, and seldom by over 0.3. Alloys and other metal-rich compounds of Ni are left out in r²SCAN+U, and one of them might lower the mixture."]}, "run_times": {"this_property": ["r²SCAN+U finite-difference Γ-point phonons with their ground state (10 atoms, 96 k-points, spin-polarised): 82 s on 16 vCPUs (AMD EPYC).", "r²SCAN+U single point with Berry-phase polarisation, 6 runs (10 atoms, 6×6×6 k-mesh, spin-polarised): 16 to 39 s each on 4 vCPUs (AMD EPYC), summing to 3.3 min.", "r²SCAN+U single point with Berry-phase polarisation, 3 runs (10 atoms, 6×6×6 k-mesh, spin-polarised): 16 to 34 s each on 16 vCPUs (AMD EPYC), summing to 79 s.", "HSE06 single point (10 atoms, 36 k-points, spin-polarised): 18 s on 16 vCPUs (AMD EPYC).", "HSE06 DFPT permittivity and Born charges with their ground state (10 atoms, 36 k-points, further k-points of its own for the field's response, spin-polarised): 96 s on 32 vCPUs (AMD EPYC).", "PBEsol+U single point, 2 runs (10 atoms, spin-polarised): 5 s (48 k-points) and 15 s (200 k-points) on 4 vCPUs (Intel Xeon).", "PBEsol+U relaxation (10 atoms, 48 k-points, spin-polarised, 5 steps): 8 s on 4 vCPUs (Intel Xeon 6975P-C).", "PBEsol+U single point with band energies, 2 runs (10 atoms, 200 k-points, spin-polarised): 18 s (bands at 12 k-points) and 21 s (bands at 63 k-points) on 4 vCPUs (Intel Xeon).", "PBEsol+U DFPT Γ-point phonons, permittivity and Born charges with their ground state (10 atoms, 96 k-points, further k-points of its own for the field's response, spin-polarised): 54 s on 16 vCPUs (AMD EPYC).", "Together these used 2.2 vCPU-hours."]}}